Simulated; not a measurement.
{"formula": "YZn11Si", "space_group": "C2/m", "property": "Bader charges", "method": {"name": "r²SCAN, with Bader's analysis of the density", "program": "our DFT code", "known_error": "In our tests on over 100 crystals, our DFT code's and VASP's mean charges of an element differed by 0.01 e in the median, and by about 0.3 e at most, in perchlorates, where our DFT code's match a calculation with all the electrons."}, "notes": ["Sites are numbered by element in the order of the structure's list, and are given only where an element's atoms differ by 0.05 e or more.", "A Bader charge is not an oxidation state: in a salt it's usually smaller, and in an alloy it also counts how the atoms share the space.", "Our own script averages the atoms' charges, and gives any maximum of the density on a bond between two like atoms of a non-metal or metalloid to those atoms.", "Electrons between the atoms, as in an electride, count as an atom's unless the density has a maximum there."], "structure": {"cell": {"a": 5.211, "b": 12.357, "c": 6.654, "beta": 112.89}, "sites": [["Y", "2a", 0, 0, 0], ["Zn", "2d", 0, 0.5, 0.5], ["Zn", "4e", 0.25, 0.25, 0], ["Zn", "8j", 0.1068, 0.3905, 0.2182], ["Zn", "8j", 0.184, 0.1782, 0.3548], ["Si", "2c", 0, 0, 0.5]], "relaxed_in": "r²SCAN", "starting_structure": "a calculated one from the Alexandria database"}, "values": {"mean_charges_e": {"Y": 1.6, "Zn": -0.09, "Si": -0.57}, "charges_of_unlike_sites_e": {"Zn1": -0.11, "Zn2": -0.13, "Zn3": -0.13, "Zn4": -0.04}, "mean_basin_volumes_Å3": {"Y": 16.2, "Zn": 14.8, "Si": 17.9}}, "ground_state": {"method": "r²SCAN", "program": "our DFT code", "energy_above_hull_meV_per_atom": 74, "magnetic_order": "none"}, "run_times": {"this_property": ["Our DFT code, r²SCAN single point with Bader charges (13 atoms, 450 k-points): 13 s on 16 vCPUs (AMD EPYC)."]}}